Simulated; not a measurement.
{"formula": "Ba3Ag2Te4", "space_group": "C2/m", "property": "infrared spectrum", "method": {"name": "r²SCAN+rVV10, from the harmonic vibrations at Γ and the Born charges, with the response to a field in r²SCAN", "program": "dft", "known_error": "In our tests of r²SCAN on 200 measured infrared and Raman lines of 41 crystals, half of the frequencies were within 1.6% and nine in ten within 7%, soft ones worst, but no intensity was compared with a measurement."}, "notes": ["By symmetry, the optical modes are 8Ag + 4Bg, seen in Raman spectra alone; and 4Au + 8Bu, seen in infrared spectra alone.", "Only a few kinds of bond are examined in naming a mode's motion, so it may also stretch others.", "The lines are at their harmonic, transverse frequencies. Stability away from Γ wasn't calculated. Intensities are areas, averaged over directions and for a mole of the formula as it's written. A relative one has the largest as 100, and is null where symmetry forbids the line. Brackets give the direction of the field that is absorbed. Only the main shares of the kinetic energy are given.", "The values leave out spin–orbit coupling.", "The remaining notes are on the crystal's structure and ground state.", "r²SCAN+rVV10 puts Cu's and Ag's filled d levels too high, so such a compound's gap is typically 0.6 to 1.1 eV too narrow, and can close.", "With spin–orbit coupling a gap in r²SCAN+rVV10 is usually too narrow, so it needn't be nearer the real one than the gap without."], "structure": {"cell": {"a": 15.866, "b": 4.638, "c": 10.136, "beta": 123.75}, "sites": [["Ag", "4i", 0.3076, 0, 0.6138], ["Ba", "2a", 0, 0, 0], ["Ba", "4i", 0.3663, 0, 0.2836], ["Te", "4i", 0.0848, 0, 0.4021], ["Te", "4i", 0.3202, 0, 0.9065]], "relaxed_in": "r²SCAN+rVV10", "starting_structure": "a calculated one from the Alexandria database"}, "values": {"infrared_active_lines": 12, "strongest_line_cm-1": 96, "its_intensity_km_per_mol": 258, "total_intensity_km_per_mol": 1147, "highest_polar_longitudinal_frequency_cm-1": 150, "lines": [{"frequency_cm-1": 42, "symmetry": "Au (∥ b)", "relative_intensity": 0, "raman_active": false, "kinetic_energy": "Ag 57%, Te 23%, Ba 19%"}, {"frequency_cm-1": 46, "symmetry": "Bu (⊥ b)", "relative_intensity": 6, "raman_active": false, "kinetic_energy": "Ag 40%, Te 31%, Ba 30%"}, {"frequency_cm-1": 46, "symmetry": "Ag", "relative_intensity": null, "raman_active": true, "kinetic_energy": "Ba 51%, Ag 25%, Te 24%"}, {"frequency_cm-1": 46, "symmetry": "Bg", "relative_intensity": null, "raman_active": true, "kinetic_energy": "Ag 41%, Te 39%, Ba 20%"}, {"frequency_cm-1": 54, "symmetry": "Bg", "relative_intensity": null, "raman_active": true, "kinetic_energy": "Ba 61%, Te 23%, Ag 17%"}, {"frequency_cm-1": 61, "symmetry": "Ag", "relative_intensity": null, "raman_active": true, "kinetic_energy": "Ag 89%", "motion": "stretches Ag–Te"}, {"frequency_cm-1": 62, "symmetry": "Bu (⊥ b)", "relative_intensity": 0, "raman_active": false, "kinetic_energy": "Ag 46%, Ba 34%, Te 21%"}, {"frequency_cm-1": 65, "symmetry": "Ag", "relative_intensity": null, "raman_active": true, "kinetic_energy": "Ba 44%, Ag 35%, Te 20%"}, {"frequency_cm-1": 73, "symmetry": "Au (∥ b)", "relative_intensity": 15, "raman_active": false, "kinetic_energy": "Te 49%, Ba 32%, Ag 19%", "motion": "stretches Ag–Te"}, {"frequency_cm-1": 78, "symmetry": "Bu (⊥ b)", "relative_intensity": 31, "raman_active": false, "kinetic_energy": "Ba 60%, Te 26%"}, {"frequency_cm-1": 80, "symmetry": "Au (∥ b)", "relative_intensity": 62, "raman_active": false, "kinetic_energy": "Ba 65%, Te 30%"}, {"frequency_cm-1": 83, "symmetry": "Ag", "relative_intensity": null, "raman_active": true, "kinetic_energy": "Te 56%, Ba 32%"}, {"frequency_cm-1": 88, "symmetry": "Bg", "relative_intensity": null, "raman_active": true, "kinetic_energy": "Te 60%, Ag 40%", "motion": "stretches Ag–Te"}, {"frequency_cm-1": 92, "symmetry": "Bu (⊥ b)", "relative_intensity": 63, "raman_active": false, "kinetic_energy": "Ba 66%, Te 28%"}, {"frequency_cm-1": 96, "symmetry": "Bu (⊥ b)", "relative_intensity": 100, "raman_active": false, "kinetic_energy": "Te 49%, Ba 31%, Ag 20%", "motion": "stretches Ag–Te"}, {"frequency_cm-1": 100, "symmetry": "Ag", "relative_intensity": null, "raman_active": true, "kinetic_energy": "Te 66%, Ba 31%"}, {"frequency_cm-1": 102, "symmetry": "Bu (⊥ b)", "relative_intensity": 19, "raman_active": false, "kinetic_energy": "Te 44%, Ba 43%"}, {"frequency_cm-1": 104, "symmetry": "Bg", "relative_intensity": null, "raman_active": true, "kinetic_energy": "Te 79%, Ba 19%"}, {"frequency_cm-1": 108, "symmetry": "Ag", "relative_intensity": null, "raman_active": true, "kinetic_energy": "Te 84%, Ag 16%", "motion": "stretches Ag–Te"}, {"frequency_cm-1": 116, "symmetry": "Au (∥ b)", "relative_intensity": 74, "raman_active": false, "kinetic_energy": "Te 53%, Ba 47%"}, {"frequency_cm-1": 118, "symmetry": "Bu (⊥ b)", "relative_intensity": 23, "raman_active": false, "kinetic_energy": "Te 63%, Ag 24%", "motion": "stretches Ag–Te"}, {"frequency_cm-1": 120, "symmetry": "Ag", "relative_intensity": null, "raman_active": true, "kinetic_energy": "Te 81%, Ag 17%", "motion": "stretches Ag–Te"}, {"frequency_cm-1": 125, "symmetry": "Ag", "relative_intensity": null, "raman_active": true, "kinetic_energy": "Te 58%, Ba 39%"}, {"frequency_cm-1": 129, "symmetry": "Bu (⊥ b)", "relative_intensity": 50, "raman_active": false, "kinetic_energy": "Ba 51%, Te 49%"}]}, "ground_state": {"method": "r²SCAN+rVV10", "program": "dft", "energy_above_hull_meV_per_atom": 32, "magnetic_order": "none"}, "notes_on_the_results": {"notes": ["The Born charges, as means over directions and each element's atoms, are 1.02 for Ag, 2.73 for Ba and −2.56 for Te. A line's dipole needn't follow from the mean Born charges, since their principal values run from 1.90 to 3.15 for Ba."]}, "run_times": {"this_property": ["r²SCAN+rVV10 finite-difference Γ-point phonons with their ground state (9 atoms, 48 k-points): 57 s on 16 vCPUs (AMD EPYC).", "r²SCAN DFPT permittivity and Born charges with their ground state (9 atoms, 48 k-points, 243-point k-mesh for the density and further k-points of its own for the field's response): 78 s on 16 vCPUs (AMD EPYC).", "Together these used 36 vCPU-minutes."]}}